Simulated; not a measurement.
{"formula": "RbLiO", "space_group": "Pnma", "property": "quasiparticle band gap", "method": {"name": "G₀W₀ from r²SCAN, without phonons or spin–orbit coupling, but for the values that name the coupling", "program": "dft", "known_error": "In our tests on 25 oxides such as SnO₂, CaO and LaAlO₃, G₀W₀ from r²SCAN missed 12 measured band gaps by 0.4 eV on average, either way, and lay 0.3 above 13 edges of absorption."}, "notes": ["For the gap with spin–orbit coupling, each band edge is moved as the coupling moves it in r²SCAN.", "Excitons absorb light below this gap: by some tens of meV in a covalent semiconductor, by up to several tenths of an eV in an oxide, and by 1 to 4 eV where molecular ions or separate groups, such as NO₂⁻ or VO₄³⁻, hold them.", "The DFT code gives the quasiparticle levels, and our own scripts extrapolate them in plane waves and k-points and interpolate them onto a denser mesh of k-points.", "Coordinates of k are in the reciprocal axes of the conventional cell."], "caution": "Some of these results are doubtful; see the notes after them.", "values": {"band_gap_eV": 4.83, "gap_type": "indirect, but nearly direct", "valence_top_at": "zone-boundary point k = (0, 0, 0.5)", "conduction_bottom_at": "Γ", "least_direct_gap_eV": 4.87, "least_direct_gap_at": "Γ", "numerical_error_eV": 0.1, "quasiparticle_weight_at_valence_top": 0.75, "quasiparticle_weight_at_conduction_bottom": 0.85, "gap_between_the_same_states_in_r²SCAN_eV": 3.01, "gap_between_the_same_states_with_bare_exchange_eV": 11.6, "band_gap_with_spin_orbit_eV": 4.83, "least_direct_gap_with_spin_orbit_eV": 4.86}, "structure": {"cell": {"a": 6.525, "b": 3.494, "c": 8.88}, "sites": [["Rb", "4c", 0.0027, 0.25, 0.1789], ["Li", "4c", 0.3977, 0.25, 0.0023], ["O", "4c", 0.187, 0.25, 0.5478]], "relaxed_in": "r²SCAN", "starting_structure": "a measured one from the Crystallography Open Database"}, "ground_state": {"method": "r²SCAN", "program": "dft", "energy_above_hull_meV_per_atom": 0, "band_gap_eV": 3.0, "magnetic_order": "none"}, "notes_on_the_results": {"notes": ["Other k-points, in another valley or along a flat band, lie so near an edge in energy that whether the gap is direct is too close to tell. Taken at face value, the valence band is about as high at a point near k = (0.3, 0, 0) as at the zone-boundary point k = (0, 0, 0.5).", "On 30 k-points, with the screening and the empty bands cut off at 100 eV, G₀W₀'s gap is an unconverged 4.23 eV. Extrapolating the mesh, from 16 and 30 points, changes that by −0.01 eV. Extrapolating the basis, by runs with harder PAW files and cutoffs of up to 260 eV on a coarser mesh, and by a remainder that is fitted to higher cutoffs in small cells, changes it by +0.61 eV. An edge lies between the mesh's points, where the correction is interpolated. The numerical error is about ±0.10 eV, mostly from the basis.", "Spin–orbit coupling changes r²SCAN's gap by under 0.02 eV."]}, "run_times": {"this_property": ["G₀W₀@r²SCAN quasiparticle energies with their ground state, 5 runs (12 atoms): from 22 s (6 k-points, 496 bands, 100 eV screening cutoff) to 98 s (6 k-points, 1,010 bands, 165 eV screening cutoff) on 4 vCPUs (Intel Xeon), summing to 4.5 min.", "G₀W₀@r²SCAN quasiparticle energies with their ground state (12 atoms, 6 k-points, 1,963 bands, 260 eV screening cutoff): 29 s on 16 vCPUs (AMD EPYC).", "r²SCAN single point with band energies, 2 runs (12 atoms, 48 k-points): 11 s (bands at 2 k-points) and 12 s (bands at 13 k-points) on 4 vCPUs (Intel Xeon).", "r²SCAN+SOC single point with band energies (12 atoms, 48 k-points, with a search for the band edges over many further k-points): 7 s on 16 vCPUs (Intel Xeon).", "Together these used 29 vCPU-minutes."]}}